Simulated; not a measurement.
{"formula": "MnCu3Au4", "space_group": "Pmma", "property": "magnetocrystalline anisotropy and orbital moments", "method": {"name": "r²SCAN with spin–orbit coupling, in the projected form, by second variation, summed by tetrahedra, without the spins' canting", "program": "dft", "known_error": "On 20 ferromagnetic metals in our tests, given their measured structures and orders, it had the measured easy direction for 16 and the anisotropy constant within a factor of two for 10, but another order can reverse its sign. r²SCAN has no unique form for spins that can tilt. On 60 random magnets with small cells, in the DFT code but with smearing, older PAW data and coarser k-meshes, the spin–orbit part in its multicollinear form, which we trust less, differed from the projected form's by a median of 21%, and had the other sign for 6."}, "notes": ["These values belong to the calculated collinear order, which may well not be the real one, and another order would have others.", "The anisotropy field is 2K/M, the magnetic hardness is √(K/μ₀M²), and the bound on the energy product is for a coercivity as large as that field.", "With so heavy an element, second variation can be a third off a self-consistent result.", "The anisotropy is for 0 K, and includes the dipolar energy. We haven't tested the orbital moments against measurements.", "An element's sites are numbered as they come in the structure.", "The remaining notes are on the crystal's structure and ground state.", "r²SCAN can give a metal moments that are too large, or that the real one lacks, and can choose the wrong order."], "caution": "The crystal's structure or ground state is in some doubt; see the notes after the results.", "structure": {"cell": {"a": 9.019, "b": 5.757, "c": 4.62}, "sites": [["Mn", "2a", 0, 0, 0], ["Cu", "2b", 0, 0.5, 0], ["Cu", "2e", 0.25, 0, 0.3884], ["Cu", "2f", 0.25, 0.5, 0.3865], ["Au", "4h", 0, 0.254, 0.5], ["Au", "4k", 0.25, 0.2539, 0.8952]], "relaxed_in": "r²SCAN", "starting_structure": "a calculated one from the Alexandria database"}, "values": {"anisotropy_constant_MJ_per_m3": 0.64, "anisotropy_energy_meV_per_magnetic_atom": 0.48, "easy_axis": "a", "hard_axis": "b", "direction_is_clear_of_the_k_point_error": true, "anisotropy_field_T": 3.8, "magnetic_hardness_parameter": 2.11, "bound_on_the_energy_product_kJ_per_m3": 36, "spin_magnetisation_T": 0.42, "orbital_moments_μB": {"spins along a": {"Mn": -0.004, "Au1": 0.016, "Au2": 0.009}, "spins along c": {"Mn": 0.001, "Au1": 0.008, "Au2": 0.017}}}, "ground_state": {"method": "r²SCAN", "program": "dft", "energy_above_hull_meV_per_atom": 20, "magnetic_order": "ferromagnetic", "kind_of_order_is_decided_in_this_method": false}, "notes_on_the_results": {"notes": ["Spin–orbit coupling is added to the collinear state by second variation. In r²SCAN the spin moments within atomic spheres are Mn 4.15, Au1 0.03, Au2 0.04 μB.", "The easiest direction is a. Spins along c cost 0.48 meV per magnetic atom more, and along b, the hardest, 1.60. The barrier between the first two is K = 0.64 MJ/m³, to within about 0.13 from the k-points and how they are summed.", "In meV per magnetic atom, the energy along c less that along a is made of +0.49 from spin–orbit coupling in second variation with smearing, −0.01 from removing the smearing and +0.00 from the dipolar fields between the atoms (without a sample's shape). Half the change in each element's spin–orbit energy is Mn −0.06, Cu −0.01, Au +0.51. That splits what two elements cause together equally between them, and would add up to the first part if second order were exact.", "Orbital moments are means over a site's atoms, projected on orthogonalised (Löwdin) atomic orbitals, in second variation, and positive where parallel to the atom's spin.", "The dipolar part is summed over the spin density of the run without spin–orbit coupling. It leaves out each atom's field on itself, taking an atom to be all the points that lie nearest to it.", "In its projected form, r²SCAN sees the spin density only along the direction that is being tested, so a tilt of the spins away from that direction has no exchange field. Symmetry lets the spins cant when they lie along some of these directions. The projected form leaves out the energy of that canting, which can exceed the whole anisotropy, and reverse its sign.", "The finest k-mesh has 4,320 points. The directions' energies are summed on it by tetrahedra, which have no smearing but converge more slowly with the k-mesh. The density, the spin and orbital moments and the elements' shares have a Gaussian smearing of 0.1 eV. The PAW data and the cutoff, of 528 eV, are the defaults of the DFT code.", "The remaining notes are on the crystal's structure and ground state.", "The magnetic order is undecided, since the lowest states are too close to rank with confidence."]}, "run_times": {"this_property": ["r²SCAN single point (16 atoms, 160 k-points, spin-polarised): 32 s on 8 vCPUs (Intel Xeon).", "NumPy and SciPy, dipolar sum over the spin density: 6 s on 8 vCPUs (Intel Xeon).", "r²SCAN single point with force-theorem magnetic anisotropy, continued from the converged state, 2 runs (16 atoms, 160 k-points, spin-polarised): 6.2 min (1,280-point k-mesh for the non-self-consistent bands) and 15 min (4,320-point k-mesh for the non-self-consistent bands) on 8 vCPUs (Intel Xeon).", "Together these used 3.0 vCPU-hours."]}}